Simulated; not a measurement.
{"formula": "TiCoPtGa", "space_group": "F-43m", "property": "band gap", "method": {"name": "HSE06, without phonons or spin–orbit coupling", "program": "dft", "known_error": "In our tests HSE06 and r²SCAN disagreed on which magnets are half-metals, as on Co₂MnSi and Co₂FeSi, and we have no test of one spin's gap against measurement."}, "notes": ["HSE06 exaggerates a metal's splitting of the spins, and can make a half-metal of one that really has no such gap, or no moments.", "The remaining notes are on the crystal's structure and ground state.", "r²SCAN can give a metal moments that are too large, or that the real one lacks, and can choose the wrong order."], "caution": "The crystal's structure or ground state is in some doubt; see the notes after the results.", "structure": {"cell": {"a": 6.072}, "sites": [["Ti", "4a", 0, 0, 0], ["Co", "4c", 0.25, 0.25, 0.25], ["Pt", "4d", 0.75, 0.75, 0.75], ["Ga", "4b", 0.5, 0.5, 0.5]], "relaxed_in": "r²SCAN", "starting_structure": "a calculated one from the Alexandria database"}, "values": {"band_gap_eV": 0.0, "gap_of_one_spin_eV": 0.92}, "ground_state": {"method": "r²SCAN", "program": "dft", "energy_above_hull_meV_per_atom": 0, "band_gap_eV": 0.0, "band_gap_with_spin_orbit_eV": 0.0, "magnetic_order": "ferromagnetic", "kind_of_order_is_decided_in_this_method": false}, "notes_on_the_results": {"notes": ["The valence and conduction bands overlap, by at least 0.08 eV.", "It is a half-metal in HSE06: the minority spin has a gap of 0.92 eV, with the Fermi level about 0.6 eV above the gap's lower edge.", "In r²SCAN it is a half-metal too.", "The remaining notes are on the crystal's structure and ground state.", "The magnetic order is undecided, since the lowest states are too close to rank with confidence."]}, "run_times": {"this_property": ["HSE06 single point with band energies (4 atoms, 7×7×7 k-mesh, bands at 4 k-points, spin-polarised): 38 s on 16 vCPUs (Intel Xeon).", "HSE06 single point (4 atoms, 7×7×7 k-mesh, spin-polarised): 21 s on 16 vCPUs (Intel Xeon).", "Together these used 16 vCPU-minutes."]}}